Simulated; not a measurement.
{"formula": "Co3(AsO4)2·8H2O", "space_group": "C2/m", "property": "electric field gradients and quadrupole couplings", "method": {"name": "r²SCAN+U+rVV10 (U = 2.3 eV on Co)", "program": "dft", "known_error": "In our tests on 74 crystals, none a known magnet or with a U, 83 quadrupole couplings lay typically 10% from the measured ones, but small ones can be far off, and in four salts with nearly degenerate d orbitals Fe's Mössbauer splittings were mostly 1.6 to 3 times too large."}, "notes": ["The gradients are for atoms at rest. Vzz is the tensor's principal value of largest size. A coupling is the size of eQVzz/h, for the isotope's tabulated quadrupole moment Q (Stone, IAEA, INDC(NDS)-0833, 2021). A site's number counts its element's sites in the structure's order.", "The gradients are those of the magnetic state, whose order, uneven filling of the orbitals or slight distortion can give a site a gradient or an asymmetry that the structure's symmetry forbids. Where it makes a site's atoms differ, the largest is given. An NQR line leaves out the hyperfine field of that order, which would split it.", "Our tests had no ²H. Where water or a CH₃, NH₃ or NH₄ group turns, a measured coupling is an average, and can be far smaller.", "The remaining notes are on the crystal's structure and ground state.", "In our tests on oxides, the gap in r²SCAN with a U missed measured ones by 0.5 eV on average, and was about as often too wide as too narrow.", "r²SCAN+U+rVV10 can choose the wrong magnetic order, or give one to a crystal that really has none."], "caution": "Some of these results are doubtful; see the notes after them.", "structure": {"cell": {"a": 10.19, "b": 13.077, "c": 4.734, "beta": 105.23}, "sites": [["Co", "2a", 0, 0, 0], ["Co", "4g", 0, 0.382, 0], ["H", "8j", 0.0339, 0.2115, 0.2807], ["H", "8j", 0.1244, 0.0816, 0.6401], ["H", "8j", 0.125, 0.2942, 0.487], ["H", "8j", 0.1881, 0.1319, 0.9496], ["As", "4i", 0.3167, 0, 0.3741], ["O", "4i", 0.149, 0, 0.3796], ["O", "4i", 0.4064, 0, 0.7287], ["O", "8j", 0.1001, 0.1157, 0.8069], ["O", "8j", 0.0993, 0.2668, 0.2867], ["O", "8j", 0.157, 0.3891, 0.7881]], "relaxed_in": "r²SCAN+U+rVV10 (U = 2.3 eV on Co)", "starting_structure": "a calculated one from the Materials Project"}, "values": {"sites": {"Co1": {"Vzz_1e21_V_per_m2": -10.1, "asymmetry": 0.19, "isotope": "59Co", "quadrupole_coupling_size_MHz": 103, "highest_NQR_line_MHz": 22.0}, "Co2": {"Vzz_1e21_V_per_m2": -10.6, "asymmetry": 0.8, "isotope": "59Co", "quadrupole_coupling_size_MHz": 108, "highest_NQR_line_MHz": 21.5}, "H1": {"Vzz_1e21_V_per_m2": 3.49, "asymmetry": 0.12, "isotope": "2H", "quadrupole_coupling_size_MHz": 0.241, "highest_NQR_line_MHz": 0.188}, "H2": {"Vzz_1e21_V_per_m2": 2.92, "asymmetry": 0.12, "isotope": "2H", "quadrupole_coupling_size_MHz": 0.202, "highest_NQR_line_MHz": 0.157}, "H3": {"Vzz_1e21_V_per_m2": 3.35, "asymmetry": 0.13, "isotope": "2H", "quadrupole_coupling_size_MHz": 0.232, "highest_NQR_line_MHz": 0.182}, "H4": {"Vzz_1e21_V_per_m2": 2.99, "asymmetry": 0.1, "isotope": "2H", "quadrupole_coupling_size_MHz": 0.207, "highest_NQR_line_MHz": 0.16}, "As": {"Vzz_1e21_V_per_m2": 3.35, "asymmetry": 0.86, "Vzz_axis": "along a (towards a neighbouring O)", "isotope": "75As", "quadrupole_coupling_size_MHz": 25.2, "highest_NQR_line_MHz": 14.0}, "O1": {"Vzz_1e21_V_per_m2": 11.0, "asymmetry": 0.27, "isotope": "17O", "quadrupole_coupling_size_MHz": 6.81, "highest_NQR_line_MHz": 2.01}, "O2": {"Vzz_1e21_V_per_m2": 12.9, "asymmetry": 0.3, "isotope": "17O", "quadrupole_coupling_size_MHz": 7.96, "highest_NQR_line_MHz": 2.35}, "O3": {"Vzz_1e21_V_per_m2": -10.8, "asymmetry": 0.86, "isotope": "17O", "quadrupole_coupling_size_MHz": 6.7, "highest_NQR_line_MHz": 1.81}, "O4": {"Vzz_1e21_V_per_m2": -12.8, "asymmetry": 0.83, "isotope": "17O", "quadrupole_coupling_size_MHz": 7.92, "highest_NQR_line_MHz": 2.16}, "O5": {"Vzz_1e21_V_per_m2": 13.1, "asymmetry": 0.09, "isotope": "17O", "quadrupole_coupling_size_MHz": 8.12, "highest_NQR_line_MHz": 2.43}}}, "ground_state": {"method": "r²SCAN+U+rVV10", "program": "dft", "energy_above_hull_meV_per_atom": 0, "magnetic_order": "ferrimagnetic", "kind_of_order_is_decided_in_this_method": false}, "notes_on_the_results": {"notes": ["By Löwdin's projections, As's p orbital along the axis of Vzz holds 0.68 electrons, and the two across it 0.67 each on average. These counts move charge from anions to cations, so they compare only between sites with like neighbours, and to about 0.03 electron. In our tests an imbalance of under 0.2 electron followed the gradient poorly.", "Where the asymmetry is near 1, Vzz's sign and axis say little.", "The remaining notes are on the crystal's structure and ground state.", "The magnetic order is undecided, since the lowest states are too close to rank with confidence.", "The electrons with a U may settle in several states, and this is the lowest that a search found in this cell."]}, "run_times": {"this_property": ["r²SCAN+U+rVV10 single point with electric field gradients (37 atoms, 160 k-points, spin-polarised): 1.9 min on 16 vCPUs (Intel Xeon).", "r²SCAN+U+rVV10 single point (37 atoms, 160 k-points, spin-polarised): 3.9 min on 16 vCPUs (Intel Xeon).", "Together these used 92 vCPU-minutes."]}}